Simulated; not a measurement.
{"formula": "Cs2Na2BaF7", "space_group": "C2/m", "property": "orbital make-up of the electronic states", "method": {"name": "r²SCAN, with Löwdin's projections of the states", "program": "our DFT code", "known_error": "In our tests on 61 crystals, our DFT code and VASP agreed within 0.05 eV on a centre and 1 point on a share nine times in ten, but another choice of orbitals often changes a share by 10 to 60% of itself, and typically moves a centre by 0.1 eV, or by 0.3 for an early metal's d and 0.7 for a metal's p."}, "notes": ["Our DFT code projects the states on free atoms' orbitals, made orthogonal by Löwdin's method, and our own script averages over energy, so counts and shares are approximate.", "A shell's centre is the mean energy of the middle 80% of its filled states, over all its element's atoms, and its marks are the means around their 10% and 90% points. Its count includes its share of the bonds, so a formally empty shell has one too.", "What a shell has below the lowest energy that is counted, as in the 2s bands of N, O and F, is left out, so its count can be short.", "Energies are from the Fermi level, and states are counted down to −12 eV, or −17 for Cs 5p and Ba 5p. A shell may have gaps between its marks, so its centre is a mean and needn't be a level. Weight in a distant band can pull a mark far out, and the centre too.", "Densities of states are of both spins, and are converged to about 5%, except beside narrow peaks and in dips. Those at the Fermi level are averaged over about 0.1 eV, so beside a steep edge they take in its tail.", "The empty d shell of Cs isn't projected on, though those of Ca, Sr and Ba are. So the other atoms' figures take in part of that weight, and can read up to about a fifth higher than they would beside one of those three.", "The rest of the states lies in shells that aren't named, such as most elements' outer s, or in no orbital, as between the atoms. Most metals' empty p shells aren't projected on, so their neighbours' counts and shares take in part of that weight.", "The empty d shell of Ba is projected on for the shares, and not for the counts.", "The d shell of Ba is wide enough to take in part of the neighbours' states, so its weight at the Fermi level can be too high.", "These states are calculated without spin–orbit coupling, which would split Ba 5p and Cs 5p.", "The remaining notes are on the crystal's structure and ground state.", "r²SCAN can give a metal moments that are too large, or that the real one lacks, and can choose the wrong order."], "caution": "The crystal's structure or ground state is in some doubt; see the notes after the results.", "values": {"filled_shells": {"Cs 5p": {"electrons_per_atom": 5.9, "centre_eV": -5.12, "lower_mark_eV": -5.4, "upper_mark_eV": -4.4}, "Ba 5p": {"electrons_per_atom": 5.9, "centre_eV": -9.08, "lower_mark_eV": -9.2, "upper_mark_eV": -8.0}, "F 2p": {"electrons_per_atom": 5.7, "centre_eV": -1.27, "lower_mark_eV": -3.0, "upper_mark_eV": -0.3}}, "states_at_the_fermi_level_per_eV_per_atom": 0.45, "mean_states_per_eV_per_atom_in_ranges_from_the_fermi_level": {"−1.5 to 0 eV": 1.39, "−0.3 to 0 eV": 0.9, "0 to 0.3 eV": 0.28, "0 to 1.5 eV": 0.056}, "shares_at_the_fermi_level_percent": {"F 2p": 96, "the rest": 4}, "states_at_the_fermi_level_per_eV_per_atom_of_its_element": {"Ba 5d": 0.003, "F 2p": 0.73}}, "structure": {"cell": {"a": 23.583, "b": 4.457, "c": 4.183, "beta": 96.83}, "sites": [["Cs", "4i", 0.1833, 0, 0.2019], ["Na", "4i", 0.4023, 0, 0.3641], ["Ba", "2a", 0, 0, 0], ["F", "2d", 0, 0.5, 0.5], ["F", "4i", 0.0799, 0, 0.6088], ["F", "4i", 0.3088, 0, 0.2891], ["F", "4i", 0.4346, 0, 0.8782]], "relaxed_in": "r²SCAN", "starting_structure": "a calculated one from the Alexandria database"}, "ground_state": {"method": "r²SCAN", "program": "our DFT code", "energy_above_hull_meV_per_atom": 39, "magnetic_order": "ferromagnetic", "kind_of_order_is_decided_in_this_method": false}, "notes_on_the_results": {"notes": ["Within 1.5 eV of the Fermi level the density of states, per eV and atom and averaged over about 0.1 eV, is highest (2.72) at −0.45 eV. It stays above half of that from −1.08 to −0.23 eV. Within 1.5 eV of the Fermi level it is lowest (0.000) at the upper end of that range.", "The remaining notes are on the crystal's structure and ground state.", "The crystal's relaxation began in space group I4/mmm with 12 atoms in the primitive cell, and didn't keep that symmetry.", "The magnetic order is undecided, since the lowest states are too close to rank with confidence.", "The ground state's Fermi level lies about 0.1 eV below a gap of about 6.8 eV, with 1 hole between them for every 12 atoms. The crystal's carriers and moments are those of holes in its anions' p bands. A functional without exact exchange spreads such holes too far, and so can a hybrid on the same symmetric structure. A real crystal would probably trap them, on single anions or in bonds between two, and not be a magnetic metal."]}, "run_times": {"this_property": ["Our DFT code, r²SCAN single point with density of states, 2 runs (24 atoms, 320 k-points, 1,800-point k-mesh for the density of states, spin-polarised): 9.5 to 12 min each on 16 vCPUs (Intel Xeon).", "Of these, the runs added for the analysis of the shells (methods run: r²SCAN) used 3.2 vCPU-hours.", "Of these, the runs added for the analysis of the Fermi level (methods run: r²SCAN) used 2.5 vCPU-hours.", "A calculation may also rest on runs that weren't added for it."]}}